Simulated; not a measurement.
{"formula": "MgBeSe2", "space_group": "I-42d", "property": "large polarons", "method": {"name": "r²SCAN, by Fröhlich's model and Feynman's solution of it, from the band masses, the Born charges and the vibrations at Γ", "program": "dft", "known_error": "In our tests on six simple semiconductors and halides, the electrons' coupling lay within 20% of the value that follows from measurements in five (listed by Devreese, arXiv:cond-mat/0004497) and was half of it in CuCl (whose measured phonon we took from memory), and holes, edges of d or f bands and compounds of Pb, Bi or Po weren't tested."}, "notes": ["Spin–orbit coupling is left out. Where an edge is made of the levels of Se, other than s levels, it can change that carrier's mass severalfold, and the other values change with the mass.", "Masses are in electron masses, at the polar phonons' energy from each band edge, and α is the Fröhlich coupling. The model leaves out short-range forces, which can trap a carrier whatever its α.", "The remaining notes are on the crystal's structure and ground state.", "The gap in r²SCAN is typically 20 to 30% too narrow, by our tests."], "structure": {"cell": {"a": 5.644, "c": 10.715}, "sites": [["Mg", "4a", 0, 0, 0], ["Be", "4b", 0, 0, 0.5], ["Se", "8d", 0.2962, 0.25, 0.125]], "relaxed_in": "r²SCAN", "starting_structure": "a calculated one from the Alexandria database"}, "values": {"electron_frohlich_coupling": 0.725, "electron_polaron_binding_meV": 38, "electron_polaron_mass_m_e": 0.44, "hole_frohlich_coupling": 1.15, "hole_polaron_binding_meV": 60, "hole_polaron_mass_m_e": 1.1, "mean_longitudinal_polar_phonon_meV": 51}, "ground_state": {"method": "r²SCAN", "program": "dft", "energy_above_hull_meV_per_atom": 44, "magnetic_order": "none"}, "notes_on_the_results": {"notes": ["ε∞ is 4.94 and ε₀ is 7.59, and 1/ε∞ − 1/ε₀, as a mean over directions, is 0.0706. The longitudinal polar modes that screen most lie between 38 and 63 meV.", "Electrons, at Γ: the conductivity mass is 0.39, and α uses ⟨√m⟩² = 0.39. Summed over the polar modes, α is 0.73, and with a mean phonon of 51 meV the length √(ħ/2mω) is 13.8 Å. The polaron is bound by 37.5 meV, and its mass is 0.44.", "Holes, at Γ: the conductivity mass is 0.87, and α uses ⟨√m⟩² = 0.98. Summed over the polar modes, α is 1.15, and with a mean phonon of 51 meV the length √(ħ/2mω) is 8.7 Å. The polaron is bound by 59.9 meV, and its mass is 1.1. By direction and band, the masses run from about 0.28 to 2.5 or more, so one mass stands for them only roughly.", "Each band within 0.12 eV of an edge is calculated out to 0.4 Å⁻¹ from it, and interpolated smoothly between the calculated directions. The conductivity mass is from the carriers' mean squared speed in those bands, by Boltzmann's weights. Their kT is set to two fifths of the phonons' energy, so that a parabolic band's current would be carried at that energy.", "For the coupling and the range of masses, a band is taken as a parabola in each direction, which understates α and the polaron's mass where it flattens further out. Where it doesn't reach the phonons' energy, the parabola is fitted where it comes nearest to that, and is rough. In the coupling, a split-off band counts by its Boltzmann factor at 300 K, or is left out if it's over 0.04 eV away and flat in some direction. A polaron's mass is the conductivity mass times the factor that Feynman's whole solution gives for the ellipsoid that best fits its band."]}, "run_times": {"this_property": ["r²SCAN DFPT Γ-point phonons, permittivity and Born charges with their ground state (8 atoms, 75 k-points, further k-points of its own for the field's response): 20 s on 16 vCPUs (AMD EPYC).", "r²SCAN single point with band energies, 2 runs (8 atoms, 75 k-points): 16 s (bands at 49 k-points) and 42 s (bands at 169 k-points) on 4 vCPUs.", "Together these used 9.2 vCPU-minutes."]}}